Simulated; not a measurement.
{"formula": "Ag2BiSbSe4", "space_group": "Imma", "property": "point defect", "of": {"defect": "N on Se's site", "site": ["Se", "8h", 0, 0.0015, 0.246]}, "method": {"name": "HSE06 supercell at one k-point, with the atoms held where r²SCAN left them after a search in PBEsol, and corrected for its size", "program": "VASP 6.6.1, with our DFT code for the band gap and the permittivities, and pydefect 0.10.1 for the correction"}, "notes": ["Only the nearest neighbours are listed, so longer bonds may be left out.", "A shallow level's depth isn't the hybrid's own, since the model takes its mass and permittivity from the study in r²SCAN.", "The remaining notes are on the crystal's structure and ground state.", "r²SCAN puts Cu's and Ag's filled d levels too high, so such a compound's gap is typically 0.6 to 1.1 eV too narrow, and can close."], "caution": "Some of these results are doubtful; see the notes after them.", "structure": {"cell": {"a": 8.181, "b": 8.224, "c": 11.604}, "sites": [["Ag", "4a", 0, 0, 0], ["Ag", "4c", 0.25, 0.25, 0.25], ["Bi", "4b", 0, 0, 0.5], ["Sb", "4d", 0.25, 0.25, 0.75], ["Se", "8h", 0, 0.0015, 0.246], ["Se", "8i", 0.2419, 0.25, 0.0007]], "relaxed_in": "r²SCAN", "starting_structure": "a calculated one from the Alexandria database"}, "values": {"host_band_gap_eV": 0.66, "stable_charges": [0, -1], "transition_levels": [{"charges": "0/-1", "above_valence_band_eV": 0.0, "below_conduction_band_eV": 0.66, "kind": "shallow acceptor"}]}, "ground_state": {"method": "r²SCAN", "program": "our DFT code", "energy_above_hull_meV_per_atom": 18, "magnetic_order": "none"}, "notes_on_the_results": {"notes": ["Charges from +1 to −1 were calculated, in a supercell of 64 atoms whose images lie 11.6 Å apart. There, at one mean-value k-point, away from Γ, VASP relaxed nine defect structures with PBEsol, and then, with r²SCAN, the best at each charge that the defect held. A relaxation stops, often at its first step in the second functional, once it is predicted to gain under 4 meV more in the first or 8 meV in the second, and that gain is counted. One that runs out of steps may have up to 50 meV left. The size correction (after Kumagai and Oba) uses a static permittivity of 80 to over 200 by axis. Of two sites it is on the one that is lowest at a charge of −1, by 0.16 eV in PBEsol. Its other charges were started only there, and on another site its levels may differ.", "VASP then ran HSE06 on two of the defect's structures and on the perfect cell, with the atoms held. Those are the states that were stable in r²SCAN or might become so, and the hybrid hasn't tested any other charge. The valence-band top is the perfect cell's highest level, moved by r²SCAN's step from its k-point to the true top, and the gap of 0.7 eV is HSE06's by our DFT code. These values leave out spin–orbit coupling, which narrows the ground state's gap by 0.08 eV.", "As the Fermi level rises through the gap, the defect's charge goes from 0 to −1. (0/−1) is shallow: no deeper state of its hole was found, and a hydrogen-like model with a calculated band mass of 0.31 free-electron masses binds it by under 0.01 eV. No positive state was found to be stable in the gap.", "Counting from the valence-band top, the study from r²SCAN's energies, in the same gap, has (0/−1) shallow, under 0.01 eV from the valence-band top by a hydrogen-like model.", "At a charge of −1, it has 2 Sb at 2.08 Å and 1 Bi at 2.30 Å, where Se had 3 Ag at 2.85 to 2.89 Å, 2 Sb at 2.91 Å and 1 Bi at 2.95 Å (of which 3 Ag are now 3.66 Å away), and lies 0.8 Å off the site.", "In HSE06 some of the charge is in a band at a charge of 0, so that state is left out.", "These further numbers aren't settled. A state at a charge of 0 isn't counted, since some of the charge is in a band. If it is counted, then by HSE06's own states, at 0 and −1, (0/−1) lies 0.25 eV inside the valence band. The energy of so spread a hole depends on the cell. At its one k-point, the perfect crystal's highest filled level lies 0.34 eV below the valence-band top, and the hole gains up to 0.08 eV by exchange with itself."], "on_the_method": {"known_error": "Only two deep acceptors' levels were checked, which were 0.06 and 0.13 eV deeper than measured."}}, "run_times": {"this_property": ["Our DFT code, HSE06 single point with band energies (16 atoms, 48 k-points, bands at 9 k-points): 6.2 min on 16 vCPUs (Intel Xeon).", "Our DFT code, HSE06 single point (16 atoms, 48 k-points): 3.6 min on 16 vCPUs (Intel Xeon).", "Our DFT code, r²SCAN single point with band energies (16 atoms, 48 k-points, bands at 4 k-points): 32 s on 4 vCPUs (Intel Xeon).", "Our DFT code, r²SCAN DFPT Γ-point phonons, permittivity and Born charges with their ground state (16 atoms, 72 k-points, 7×7×7 k-mesh for the density and further k-points of its own for the field's response): 9.0 min on 16 vCPUs (Intel Xeon).", "Our DFT code, r²SCAN DFPT Γ-point phonons with their ground state (16 atoms, 6×6×6 k-mesh): 6.0 min on 16 vCPUs (Intel Xeon).", "pydefect, finite-size charge corrections, 9 runs: 2 to 4 s each on 4 vCPUs (AMD EPYC), summing to 23 s.", "Its runs, timed or not, include those on the perfect crystal, and the semilocal search for the defect's structures."]}}